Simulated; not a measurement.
{"formula": "Ca2Rh5GaP2", "space_group": "P4/mbm", "property": "Bader charges", "method": {"name": "r²SCAN, with Bader's analysis of the density", "program": "our DFT code", "known_error": "In our tests on over 100 crystals, our DFT code's and VASP's mean charges of an element differed by 0.01 e in the median, and by about 0.3 e at most, in perchlorates, where our DFT code's match a calculation with all the electrons."}, "notes": ["Sites are numbered by element in the order of the structure's list, and are given only where an element's atoms differ by 0.05 e or more.", "A Bader charge is not an oxidation state: in a salt it's usually smaller, and in an alloy it also counts how the atoms share the space.", "Our own script averages the atoms' charges, and gives any maximum of the density on a bond between two like atoms of a non-metal or metalloid to those atoms.", "Electrons between the atoms, as in an electride, count as an atom's unless the density has a maximum there."], "values": {"mean_charges_e": {"Ca": 1.34, "Rh": -0.48, "Ga": 0.25, "P": -0.27}, "charges_of_unlike_sites_e": {"Rh1": -0.37, "Rh2": -0.51}, "mean_basin_volumes_Å3": {"Ca": 11.6, "Rh": 18.3, "Ga": 15.2, "P": 13.2}}, "structure": {"cell": {"a": 9.65, "c": 3.357}, "sites": [["Ca", "4g", 0.1733, 0.6733, 0], ["Rh", "2c", 0, 0.5, 0.5], ["Rh", "8j", 0.0699, 0.2141, 0.5], ["Ga", "2a", 0, 0, 0], ["P", "4g", 0.3737, 0.8737, 0]], "relaxed_in": "r²SCAN", "starting_structure": "a calculated one from the Alexandria database"}, "ground_state": {"method": "r²SCAN", "program": "our DFT code", "energy_above_hull_meV_per_atom": 36, "magnetic_order": "none"}, "run_times": {"this_property": ["Our DFT code, r²SCAN single point with Bader charges (20 atoms, 288 k-points): 12 s on 16 vCPUs (AMD EPYC)."]}}